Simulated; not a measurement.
{"material": "amorphous SiO₂/largely crystalline HfO₂ with an oxide layer of Ga", "family": "dipole layers between amorphous silica and largely crystalline hafnia", "design": {"dopant": "Ga", "codopant": null, "share": 50}, "added_cations_1e14_per_cm2": {"Ga": 7.26}, "method": "Learned potentials made this structure. NEP89 quenched the two films, and PET-MAD relaxed them, and then, with every mass set to 25 u, melted the middle of the stack at 5000 K, held it at 3200 K for 4.5 ps, cooled it to 1400 K in 9 ps and then to 100 K, and relaxed it. r²SCAN at 500 eV (PAW, Γ point, dipole correction) then relaxed it for up to 12 steps, towards 0.12 eV/Å. Atoms tagged 0 stayed where the potentials put them, and those tagged 2 moved as one body. The undoped stacks' and crystalline oxides' values were calculated beforehand in the DFT code, with the same PAW files. A threshold shift is the vacuum step of a blank, which is the same stack with a layer of HfO₂, less this stack's.", "check_against_measurements": "This method missed its check: for six elements, differences between mean shifts were 0.32 V off, where 0.25 was allowed and predicting no change gives 0.44. That supports a large change's direction, and not its size. The other quantities are unchecked. No measured shift was compared for Ga.", "limits": "There is no silicon channel, gate metal or fixed charge, and the layer was put at the interface by hand. The potentials have no explicit long-range electrostatics. PET-MAD's energies favour large dipoles more than r²SCAN's do, so it probably exaggerates differences between layers. The slab's free faces can set its gap. The melt's height is fixed by an assumed volume for each oxide, which the added thickness mostly repeats.", "note": "This is one small glass. Its step scatters from glass to glass by 0.6 to 1.2 V, depending on the layer, so only the mean of many is a prediction. A state's shares are as the DFT code divides it among the atoms, and another division would give other shares.", "zero_of_the_shifts": "The blank only adds HfO₂ to HfO₂, which should shift nothing, yet its vacuum step lies 0.26 ± 0.05 V from that of the stack with no layer, for an unknown cause. So the zero of these shifts is unsure by about that much, and those from the blank were mostly more negative than the measured ones.", "threshold_shift_of_all_cells_V": {"mean": 0.137, "standard_error": 0.067, "cells": 128, "mean_from_the_stack_with_no_layer": 0.402}, "r2SCAN": {"vacuum_step_hafnia_less_silica_eV": -1.986, "slab_gap_eV": 3.561, "highest_filled_state_shares": {"Si": 0.02, "O": 0.95, "Hf": 0.01, "Ga": 0.01}, "lowest_empty_state_shares": {"Si": 0.01, "O": 0.54, "Hf": 0.13, "Ga": 0.31}, "threshold_shift_V": 0.513, "largest_force_left_eV_per_angstrom": 0.114, "dopants": {"Ga": {"effective_coordination_number": 4.01, "oxygen_bond_angstrom": 1.851, "share_of_its_oxygens_on_Si": 0.22, "share_of_its_oxygens_on_Hf": 0.74}}, "Si_O_Si_bridges": 44, "oxygens_on_one_Si": 8, "O_O_bonds": 0}, "structure_from_the_learned_potentials": {"cell_angstrom": [10.5, 10.5, 29.0], "elements": "Si Si O O O O O Si O O Si O O O Si O O O Si O O Si Si O O O O Si O O O O Si O Si O Si O Si O O O O O Si O Si Si Si O O Si Si O O O O O O Si O O O O O Si O Si Si O Si O O O O Hf O Hf Hf Hf O O O O O O Hf Hf Hf O O O Hf Hf Hf O O O O O Hf O O O O Hf Hf O O Hf O Hf O O O Hf Hf O O O Hf Hf O O Hf O Hf Hf O Hf O Hf O O O O O O O O O O O O Ga O O O Ga Ga Ga O O Ga O O O O Ga Ga O Ga O O", "tags": "00011101010000001100100100011011000111101101111110000000010110110001011022212212211211211212211211212222111122221212121212111122212211111111222211111111111111111111", "positions_angstrom": [[7.484, 8.54, 6.44], [7.099, 0.85, 6.428], [1.597, 6.34, 6.097], [4.32, 0.171, 12.812], [6.96, 7.586, 10.494], [6.02, 8.829, 12.492], [4.735, 9.194, 9.106], [1.848, 9.222, 11.762], [6.748, 2.186, 5.562], [10.041, 1.03, 11.432], [2.865, 2.581, 6.565], [6.34, 3.605, 7.672], [8.898, 7.745, 6.486], [1.711, 3.65, 6.128], [1.023, 4.974, 6.739], [5.766, 0.5, 7.328], [2.78, 5.247, 12.514], [4.505, 7.009, 14.335], [5.43, 6.338, 6.203], [4.28, 2.982, 5.925], [8.376, 9.506, 11.774], [6.027, 9.98, 8.578], [9.657, 0.68, 8.258], [9.44, 3.477, 11.403], [5.428, 6.012, 7.818], [2.886, 7.628, 8.054], [1.308, 4.886, 8.341], [3.373, 5.516, 11.073], [2.135, 6.297, 10.284], [9.919, 5.189, 6.547], [6.655, 10.281, 10.074], [2.743, 8.829, 15.499], [6.574, 5.019, 8.455], [10.076, 2.051, 9.053], [5.82, 3.424, 6.132], [1.438, 2.875, 10.484], [6.913, 9.079, 11.198], [3.208, 2.492, 12.923], [1.73, 8.015, 14.562], [6.456, 7.503, 5.774], [3.713, 1.59, 10.505], [10.168, 5.754, 10.759], [7.07, 8.876, 7.988], [2.453, 8.372, 13.055], [6.463, 6.144, 11.041], [6.533, 4.876, 10.02], [9.253, 5.022, 11.912], [3.356, 1.167, 12.041], [9.68, 10.014, 10.992], [3.097, 2.569, 8.164], [2.08, 8.963, 5.968], [1.762, 10.338, 6.799], [2.645, 7.499, 6.45], [8.332, 1.097, 7.448], [2.472, 10.2, 8.242], [7.482, 9.965, 5.628], [10.321, 6.966, 8.498], [2.715, 8.782, 10.495], [4.007, 6.961, 5.76], [0.742, 5.978, 9.505], [1.966, 0.304, 11.977], [2.395, 1.121, 6.044], [9.509, 10.012, 9.372], [3.664, 4.21, 10.151], [0.201, 0.15, 7.128], [9.241, 6.435, 7.377], [7.943, 5.784, 8.068], [10.389, 2.392, 10.618], [3.154, 8.936, 8.976], [0.301, 8.932, 11.448], [2.933, 2.822, 9.77], [5.884, 4.93, 5.476], [5.594, 4.236, 21.508], [5.596, 7.736, 21.501], [8.122, 0.743, 21.702], [2.902, 6.073, 18.221], [8.119, 7.741, 21.699], [4.338, 0.736, 23.085], [5.32, 0.798, 19.408], [9.587, 4.239, 23.097], [2.868, 7.733, 21.692], [4.684, 4.695, 15.251], [1.567, 5.924, 19.883], [0.347, 0.749, 21.504], [1.341, 0.51, 17.589], [7.908, 7.921, 14.417], [4.339, 4.234, 23.091], [8.12, 5.832, 17.783], [0.412, 0.642, 19.339], [5.628, 2.488, 23.465], [0.268, 8.604, 14.403], [0.343, 4.236, 21.514], [9.588, 7.739, 23.086], [4.614, 9.02, 13.852], [0.214, 4.376, 19.322], [3.188, 2.482, 23.52], [7.37, 7.857, 17.859], [8.918, 3.984, 18.402], [0.379, 9.491, 23.448], [4.722, 7.017, 17.431], [1.756, 9.487, 21.981], [0.346, 7.735, 21.503], [2.872, 0.739, 21.695], [3.189, 9.484, 23.506], [9.632, 9.301, 19.049], [8.009, 9.858, 18.054], [5.204, 4.11, 19.436], [4.266, 6.095, 19.729], [8.438, 5.994, 23.519], [9.591, 0.74, 23.089], [5.598, 0.746, 21.506], [1.752, 2.486, 21.994], [5.037, 9.879, 15.546], [5.627, 9.487, 23.453], [1.206, 4.775, 17.596], [7.004, 5.989, 21.99], [0.455, 4.585, 15.733], [8.119, 4.24, 21.711], [9.636, 6.319, 19.024], [3.189, 5.989, 23.517], [5.722, 7.549, 19.201], [7.006, 9.491, 21.989], [6.776, 2.562, 19.928], [6.677, 0.914, 17.867], [3.369, 10.428, 16.551], [9.182, 10.301, 16.197], [4.336, 7.734, 23.08], [1.751, 5.984, 21.993], [8.44, 9.49, 23.517], [0.493, 7.829, 19.358], [0.378, 5.991, 23.465], [7.004, 2.49, 21.996], [1.538, 9.53, 19.949], [9.613, 5.196, 13.543], [9.103, 1.184, 18.554], [1.028, 2.559, 19.752], [6.82, 5.891, 19.576], [9.512, 5.972, 16.204], [1.749, 0.799, 15.1], [6.637, 9.479, 19.751], [8.44, 2.489, 23.524], [5.627, 5.988, 23.457], [0.38, 2.486, 23.468], [2.868, 4.235, 21.708], [3.249, 5.409, 14.214], [4.852, 6.243, 11.328], [10.222, 2.785, 15.94], [7.684, 5.622, 12.063], [7.763, 2.494, 18.344], [2.714, 2.263, 14.617], [5.379, 6.374, 15.793], [4.222, 2.405, 19.581], [7.093, 5.79, 15.91], [4.792, 3.433, 16.559], [2.152, 3.959, 14.938], [3.957, 1.906, 16.049], [1.753, 6.43, 14.939], [1.747, 7.649, 17.886], [8.435, 6.201, 14.633], [0.254, 1.055, 16.17], [4.146, 10.095, 18.374], [9.151, 9.024, 14.926], [6.348, 3.706, 17.64], [3.851, 4.33, 17.874]]}, "structure_after_r2SCAN": {"cell_angstrom": [10.5, 10.5, 29.0], "elements": "Si Si O O O O O Si O O Si O O O Si O O O Si O O Si Si O O O O Si O O O O Si O Si O Si O Si O O O O O Si O Si Si Si O O Si Si O O O O O O Si O O O O O Si O Si Si O Si O O O O Hf O Hf Hf Hf O O O O O O Hf Hf Hf O O O Hf Hf Hf O O O O O Hf O O O O Hf Hf O O Hf O Hf O O O Hf Hf O O O Hf Hf O O Hf O Hf Hf O Hf O Hf O O O O O O O O O O O O Ga O O O Ga Ga Ga O O Ga O O O O Ga Ga O Ga O O", "tags": "00011101010000001100100100011011000111101101111110000000010110110001011022212212211211211212211211212222111122221212121212111122212211111111222211111111111111111111", "positions_angstrom": [[7.484, 8.54, 6.44], [7.099, 0.85, 6.428], [1.597, 6.34, 6.097], [4.415, 0.211, 12.737], [7.045, 7.592, 10.464], [6.068, 8.807, 12.45], [4.735, 9.194, 9.106], [1.893, 9.297, 11.748], [6.748, 2.186, 5.562], [10.09, 1.054, 11.438], [2.865, 2.581, 6.565], [6.34, 3.605, 7.672], [8.898, 7.745, 6.486], [1.711, 3.65, 6.128], [1.023, 4.974, 6.739], [5.766, 0.5, 7.328], [2.799, 5.307, 12.44], [4.556, 7.064, 14.225], [5.43, 6.338, 6.203], [4.28, 2.982, 5.925], [8.409, 9.542, 11.773], [6.027, 9.98, 8.578], [9.657, 0.68, 8.258], [9.481, 3.486, 11.393], [5.428, 6.012, 7.818], [2.886, 7.628, 8.054], [1.308, 4.886, 8.341], [3.406, 5.57, 11.004], [2.161, 6.341, 10.23], [9.919, 5.189, 6.547], [6.675, 10.286, 10.061], [2.845, 8.922, 15.428], [6.574, 5.019, 8.455], [10.076, 2.051, 9.053], [5.82, 3.424, 6.132], [1.478, 2.882, 10.471], [6.965, 9.084, 11.168], [3.362, 2.563, 12.844], [1.815, 8.095, 14.524], [6.456, 7.503, 5.774], [3.794, 1.638, 10.448], [10.209, 5.762, 10.738], [7.07, 8.876, 7.988], [2.515, 8.45, 13.022], [6.511, 6.165, 11.02], [6.569, 4.881, 10.023], [9.3, 5.034, 11.879], [3.458, 1.221, 11.981], [9.712, 10.046, 10.993], [3.097, 2.569, 8.164], [2.08, 8.963, 5.968], [1.762, 10.338, 6.799], [2.645, 7.499, 6.45], [8.332, 1.097, 7.448], [2.472, 10.2, 8.242], [7.482, 9.965, 5.628], [10.321, 6.966, 8.498], [2.727, 8.798, 10.493], [4.007, 6.961, 5.76], [0.764, 5.993, 9.479], [2.05, 0.378, 11.936], [2.395, 1.121, 6.044], [9.526, 10.018, 9.38], [3.693, 4.255, 10.096], [0.201, 0.15, 7.128], [9.241, 6.435, 7.377], [7.943, 5.784, 8.068], [10.429, 2.406, 10.601], [3.154, 8.936, 8.976], [0.342, 8.994, 11.478], [2.968, 2.856, 9.749], [5.884, 4.93, 5.476], [5.664, 4.38, 21.339], [5.667, 7.88, 21.332], [8.192, 0.887, 21.533], [2.976, 6.192, 18.038], [8.189, 7.885, 21.53], [4.408, 0.88, 22.916], [5.418, 0.929, 19.247], [9.658, 4.382, 22.928], [2.938, 7.877, 21.523], [4.8, 4.744, 15.09], [1.664, 6.06, 19.712], [0.417, 0.893, 21.335], [1.422, 0.628, 17.428], [7.986, 7.984, 14.304], [4.409, 4.378, 22.922], [8.21, 5.964, 17.664], [0.495, 0.778, 19.167], [5.698, 2.632, 23.296], [0.354, 8.689, 14.413], [0.413, 4.38, 21.345], [9.658, 7.883, 22.917], [4.675, 9.083, 13.797], [0.302, 4.51, 19.154], [3.258, 2.626, 23.351], [7.458, 7.986, 17.715], [8.999, 4.108, 18.276], [0.449, 9.635, 23.279], [4.817, 7.13, 17.259], [1.826, 9.631, 21.812], [0.416, 7.879, 21.334], [2.942, 0.883, 21.526], [3.259, 9.628, 23.337], [9.735, 9.431, 18.841], [8.098, 9.992, 17.88], [5.287, 4.255, 19.269], [4.339, 6.245, 19.559], [8.508, 6.138, 23.35], [9.661, 0.884, 22.92], [5.668, 0.89, 21.337], [1.822, 2.63, 21.825], [5.142, 9.973, 15.465], [5.697, 9.631, 23.284], [1.291, 4.882, 17.44], [7.074, 6.133, 21.822], [0.516, 4.664, 15.577], [8.189, 4.384, 21.542], [9.731, 6.443, 18.884], [3.259, 6.133, 23.348], [5.785, 7.701, 19.026], [7.076, 9.635, 21.82], [6.864, 2.706, 19.766], [6.757, 1.052, 17.696], [3.472, 10.52, 16.461], [9.236, 10.421, 16.038], [4.406, 7.878, 22.912], [1.821, 6.128, 21.824], [8.51, 9.634, 23.348], [0.587, 7.967, 19.186], [0.448, 6.135, 23.296], [7.074, 2.634, 21.827], [1.617, 9.668, 19.786], [9.707, 5.23, 13.497], [9.166, 1.305, 18.434], [1.113, 2.691, 19.592], [6.886, 6.032, 19.42], [9.614, 6.091, 16.096], [1.841, 0.881, 14.937], [6.732, 9.626, 19.596], [8.51, 2.633, 23.356], [5.697, 6.132, 23.288], [0.45, 2.63, 23.299], [2.938, 4.379, 21.539], [3.334, 5.482, 14.112], [4.892, 6.288, 11.264], [10.283, 2.872, 15.811], [7.737, 5.641, 12.054], [7.847, 2.623, 18.176], [2.817, 2.354, 14.521], [5.475, 6.425, 15.651], [4.32, 2.537, 19.399], [7.186, 5.864, 15.785], [4.897, 3.516, 16.424], [2.234, 4.04, 14.843], [4.037, 1.987, 15.964], [1.858, 6.512, 14.889], [1.833, 7.776, 17.715], [8.526, 6.278, 14.538], [0.342, 1.146, 15.986], [4.254, 10.165, 18.274], [9.199, 9.131, 14.776], [6.442, 3.834, 17.492], [3.943, 4.462, 17.696]]}, "run_times": ["melt and quench of 2 cells with the learned potential PET-MAD, 64 runs (164 atoms): 2,658 to 6,344 s each on 4 vCPUs (AMD EPYC, Intel Xeon).", "r²SCAN relaxation, 128 runs (164 atoms): 89 to 1,094 s each on 16 vCPUs (AMD EPYC, Intel Xeon).", "HSE06 single point, 4 runs (164 atoms): 358 to 728 s each on 16 vCPUs (AMD EPYC, Intel Xeon)."]}